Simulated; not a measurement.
{"formula": "Ca(OH)2", "space_group": "P-3m1", "property": "relaxed structure and ground state", "method": {"name": "r²SCAN", "program": "VASP 6.6.1", "in_general": "The crystal is relaxed with density functional theory in VASP, a plane-wave PAW code, using r²SCAN, a meta-GGA functional, with spin. DFT starts from a learned potential's guess (PET-MAD or PET-OMat) where that lies near the starting structure, and from the starting structure too where the guess goes far. A few collinear magnetic orders are tried wherever a moment survives, and the relaxation keeps the starting symmetry unless such an order lowers it. All this is at 0 K, for perfectly ordered crystals, without zero-point energy, spin–orbit coupling, a Hubbard U or long-range dispersion forces. VASP gives the energies, forces and stresses, and our own optimiser moves the atoms and the cell, with the stress corrected for the finite cutoff."}, "structure": {"cell": {"a": 3.582, "c": 4.829}, "sites": [["Ca", "1a", 0, 0, 0], ["O", "2d", "1/3", "2/3", 0.2366], ["H", "2d", "1/3", "2/3", 0.4359]], "relaxed_in": "r²SCAN", "starting_structure": "a measured one from the Crystallography Open Database", "before_relaxation": {"space_group": "P-3m1", "cell": {"a": 3.589, "c": 4.911}, "sites": [["Ca", "1a", 0, 0, 0], ["O", "2d", "1/3", "2/3", 0.2341], ["H", "2d", "1/3", "2/3", 0.4285]]}}, "values": {"volume_Å3_per_atom": 10.73, "density_g_per_cm3": 2.29, "formation_energy_eV_per_atom": -2.02, "cohesive_energy_eV_per_atom": 4.49, "band_gap_eV": 4.9, "least_direct_gap_eV": 4.9, "magnetic_order": "none"}, "measured": ["Measured at an unlisted temperature: a = 3.589 Å and c = 4.911 Å (Acta Crystallographica B 49, 812, 1993; COD 1001769). The relaxed volume is 2.0% smaller. In the measured cell, the relaxed fractional coordinates put every atom within 0.04 Å of its measured place."], "notes_on_the_results": {"notes": ["Relaxed Ca(OH)₂: space group P-3m1, 5 atoms in the primitive cell, 10.73 Å³ per atom, 2.29 g/cm³", "Neighbours: Ca has 6 O at 2.36 Å [CaO₆ octahedron, angles 81 to 99°]. O has 1 H at 0.96 Å and 3 Ca at 2.36 Å. H has 1 O at 0.96 Å, and faces 3 O at 2.60 Å (O–H···O 127°). The shortest Ca–Ca distance is 3.58 Å.", "The strongest bonds, judged by their lengths, form layers, and the shortest contact between those is H–H at 2.16 Å. Between atoms other than H it is O–O at 3.28 Å.", "Formation energy: −2.020 eV per atom, from fcc Ca (space group Fm-3m), O₂ molecules and H₂ molecules.", "Cohesive energy: 4.49 eV per atom, from free atoms. The elements' own are Ca 2.09, O 2.81, H 2.33.", "Magnetism: no moments survive from a start with parallel spins.", "Band gap (r²SCAN): 4.90 eV, direct, at Γ."]}, "run_times": {"this_calculation": ["VASP, r²SCAN single point (5 atoms, 100 k-points, spin-polarised, light settings): 40 s on 4 vCPUs (AMD EPYC).", "The learned potential PET-OMat, finite-difference Hessian to precondition DFT's relaxation, 2 runs (5 atoms): 9 to 12 s each on 4 vCPUs.", "VASP, r²SCAN relaxation, 2 runs (5 atoms, 3 steps): 81 s (100 k-points) and 1.8 min (450 k-points) on 4 vCPUs (AMD EPYC).", "VASP, r²SCAN single point with band energies (5 atoms, 240 k-points, bands at 134 k-points): 60 s on 4 vCPUs (AMD EPYC).", "Together these used 21 vCPU-minutes."]}}